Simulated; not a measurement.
{"property": "local vibrational modes of a defect", "host": "germanium", "formula": "Ge", "defect": "an interstitial F", "symbol": "F_i", "charge": "-1", "space_group_of_the_host": "Fd-3m", "series": ["Local modes of an interstitial atom in germanium", "Local modes of F_i in germanium, by charge", "Local modes of F_i(-1) across hosts"], "method": "Every value is calculated by DFT, and not measured, in the plane-wave PAW program VASP 6.6.1, and is in the meta-GGA r²SCAN unless it's under another method's name. The cell has 64 sites, on the measured lattice (at 298 K, doi:10.1107/S0021889875010965), with a shifted 2×2×2 k-mesh, a cutoff of 500 eV and the PAW files F_GW_new and Ge_d. Its charge has a uniform background, and its forces no correction for that. Each run began with a rough one in PBEsol, from neutral atoms, whose mismatch in charge can set off a BRMIX warning there. The form and spin that it starts from were the lowest at this charge in HSE06, in a search of many sites, shapes and spins in our DFT code, on an earlier build, in which this charge is stable for some Fermi levels. That leaves out states whose carrier spreads into the host's bands. Such a search misses a lower form in about 4% of cases. r²SCAN relaxed that start, and moved the light atom (F#1) by ±0.02 Å along three axes. The other force constants began as the perfect supercell's in r²SCAN, with guessed springs for new bonds. Those that a local mode needs were then calculated, by further moves along it, until at least 95% of it lay along calculated moves. That analysis is by our own code. To compare methods, the GGAs PBEsol and RPBE were each set to relax the defect in that cell, and to move one light atom there along its stiffest axis. All keep that one lattice. Each method's own would change its values. There is no dispersion term, spin–orbit coupling, temperature or zero-point expansion of the lattice.", "lab_check": "For modes of heavier atoms, r²SCAN passed a check against 45 measured lines in semiconductors, with none in an oxide. It found no mode for one. Its harmonic values of the rest were 2.0% off on average and 9% at worst, and its changes between defects in one host were 8% off, with the right sign in 269 of the 270 that were over 3%. HSE06 was about 2% off, and PBEsol and RPBE 3 to 4% too low. Over both H and heavier atoms, 45 isotope shifts were 4.6% off. Most of the measured lines were read in abstracts, reviews and tables, and no mode in a gap of the host's bands was among them.", "known_error": "No larger cell was tried in this host. In silicon, a cell of this size with this k-mesh mostly gave wavenumbers up to 3% lower than one of 216 sites, and another structure for H beside Pt or Ag. Harder PAW files at 950 eV changed 115 defects' modes by 0.5% on average and 7% at most. Moving every atom changed three defects' by at most 0.2%. A mode near a band's edge can count as local in one cell and not in another, and one can be missed if it's weakly localised, above all in a gap, or if it lies mostly on a displaced neighbour. Under 1,000 cm⁻¹ HSE06's values, which come from its forces, are now and then rough. ", "definitions": "A local mode here lies outside the perfect crystal's phonon bands (over 1% above their top, or in a gap and 2.5% clear of them), and has at least 30% of its kinetic energy on the light atoms and their neighbours. The defect's other atoms may have modes of their own, which are given apart, and only where they were calculated and lie over 2% above the bands. The point group is that of the atoms within about 3 Å of the defect, to 0.05 Å. Modes that it makes degenerate are given as one, at their mean, since the cell's shape and its k-points can split them, and can lower the point group too. Wavenumbers are harmonic unless they're called anharmonic, and are for each element's commonest isotope. Whether a mode shows in infrared absorption or Raman scattering isn't calculated. A light atom's force constants and own wavenumbers are with every other atom held, along its three principal axes, and aren't lines of a spectrum. Its quartiles are those of the wavenumbers among which its kinetic energy along that axis is shared once all atoms move. Inside the host's bands these are rough, since they rest mostly on the perfect crystal's force constants, and are no sharp lines. A small v is a vacancy.", "notes": ["A light atom's bond is 1.6% off that of the search, whose cell had 216 sites, so this cell may be too small for it.", "In a cell of 64 sites with one k-point the highest compared wavenumber moved by +7%, so the methods aren't compared there, and HSE06 wasn't run.", "Its values may then still depend on the cell's size and the k-points."], "structure_in_r²SCAN": {"shape": "One F lies between the sites, with 10 Ge at 2.41 to 2.86 Å.", "point_group": "Td", "atoms_Å": {"F#1": "0.000 0.000 0.000", "Ge#2": "-1.394 -1.394 1.393", "Ge#3": "1.395 1.395 1.395", "Ge#4": "1.395 -1.396 -1.396", "Ge#5": "-1.395 1.395 -1.396", "Ge#6": "2.857 -0.001 0.000", "Ge#7": "-0.001 2.858 0.000", "Ge#8": "-0.001 -0.001 -2.858", "Ge#9": "0.000 0.000 2.858", "Ge#10": "0.000 -2.859 -0.001", "Ge#11": "-2.859 0.000 -0.001"}, "largest_force_left_eV/Å": 0.007}, "electrons_in_r²SCAN": {"net_spin_μB": 0, "least_gap_within_one_spin_at_the_k_point_eV": 0.94, "energies_of_other_net_spins_above_it_unrelaxed_eV": {"2 μB": 0.91}}, "top_of_the_host's_phonon_bands_in_r²SCAN": "297 cm⁻¹, from the force constants of a perfect cell of 216 sites.", "local_modes": "In r²SCAN none was found about F#1, whose motion is shared among the host's own modes, or only weakly localised.", "light_atoms_in_r²SCAN": [{"atom": "F#1", "neighbours_Å": {"Ge#2": 2.414, "Ge#3": 2.416, "Ge#5": 2.417, "Ge#4": 2.417, "Ge#6": 2.857, "Ge#7": 2.858, "Ge#9": 2.858, "Ge#8": 2.858, "Ge#11": 2.859, "Ge#10": 2.859}, "principal_axes": [{"axis": "-0.90 0.17 -0.40", "force_constant_eV/Å²": 2.69, "own_wavenumber_cm⁻¹": 196, "quartiles_cm⁻¹": [190, 190, 210]}, {"axis": "0.16 0.99 0.06", "force_constant_eV/Å²": 2.69, "own_wavenumber_cm⁻¹": 196, "quartiles_cm⁻¹": [190, 190, 210]}, {"axis": "0.41 -0.01 -0.91", "force_constant_eV/Å²": 2.68, "own_wavenumber_cm⁻¹": 196, "quartiles_cm⁻¹": [190, 190, 210]}]}], "own_wavenumber_of_F#1_along_its_stiffest_axis": {"by_method_cm⁻¹": {"r²SCAN": 196, "PBEsol": 196, "RPBE": 204}, "methods'_range_as_%_of_their_mean": 3.7}, "bonds_by_method_Å": {"mean from F#1 to Ge#2, Ge#3, Ge#5 and Ge#4": {"r²SCAN": 2.416, "PBEsol": 2.417, "RPBE": 2.433}}, "host_crystal": {"primitive_cell_Å": ["0.0000 2.8289 -2.8289", "-2.8285 -2.8288 0.0000", "0.0000 2.8289 2.8289"], "supercell_matrices": {"64 sites": [[2, 4, 2], [2, 0, 2], [2, 0, -2]]}}, "run_times": ["r²SCAN relaxation, force constants and local modes, in VASP, in the small cell, on a 2×2×2 k-mesh (65 atoms): 29,553 s on 32 vCPUs (Intel Xeon).", "r²SCAN relaxation and displacements, in VASP, in the small cell (65 atoms): 1,133 s on 16 vCPUs (AMD EPYC).", "PBEsol relaxation and displacements, in VASP, in the small cell, on a 2×2×2 k-mesh (65 atoms): 592 s on 32 vCPUs (AMD EPYC).", "RPBE relaxation and displacements, in VASP, in the small cell, on a 2×2×2 k-mesh (65 atoms): 792 s on 32 vCPUs (AMD EPYC).", "r²SCAN single point at another spin, in VASP, in the small cell, on a 2×2×2 k-mesh (65 atoms): 683 s on 32 vCPUs (AMD EPYC)."]}